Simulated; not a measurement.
{"formula": "SrMg2Hf2O7", "space_group": "I4/mmm", "property": "Bader charges", "method": {"name": "r²SCAN, with Bader's analysis of the density", "program": "our DFT code", "known_error": "In our tests on over 100 crystals, our DFT code's and VASP's mean charges of an element differed by 0.01 e in the median, and by about 0.3 e at most, in perchlorates, where our DFT code's match a calculation with all the electrons."}, "notes": ["Sites are numbered by element in the order of the structure's list, and are given only where an element's atoms differ by 0.05 e or more.", "A Bader charge is not an oxidation state: in a salt it's usually smaller, and in an alloy it also counts how the atoms share the space.", "Our own script averages the atoms' charges, and gives any maximum of the density on a bond between two like atoms of a non-metal or metalloid to those atoms.", "The values leave out spin–orbit coupling.", "The remaining notes are on the crystal's structure and ground state.", "The gap in r²SCAN is typically 20 to 30% too narrow, by our tests."], "structure": {"cell": {"a": 4.136, "c": 17.422}, "sites": [["Sr", "2a", 0, 0, 0], ["Mg", "4d", 0, 0.5, 0.25], ["Hf", "4e", 0, 0, 0.3838], ["O", "2b", 0, 0, 0.5], ["O", "4e", 0, 0, 0.263], ["O", "8g", 0, 0.5, 0.1196]], "relaxed_in": "r²SCAN", "starting_structure": "a calculated one from the Alexandria database"}, "values": {"mean_charges_e": {"Sr": 1.65, "Mg": 1.75, "Hf": 2.68, "O": -1.5}, "charges_of_unlike_sites_e": {"O1": -1.44, "O2": -1.63, "O3": -1.46}, "mean_basin_volumes_Å3": {"Sr": 17.6, "Mg": 4.7, "Hf": 9.6, "O": 14.7}}, "ground_state": {"method": "r²SCAN", "program": "our DFT code", "energy_above_hull_meV_per_atom": 74, "magnetic_order": "none"}, "run_times": {"this_property": ["Our DFT code, r²SCAN single point with Bader charges (12 atoms, 243 k-points): 14 s on 4 vCPUs (AMD EPYC)."]}}